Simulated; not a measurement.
{"formula": "CaAg11Zn", "space_group": "C2/m", "property": "vacancy", "of": {"defect": "Ca vacancy", "charge": 0}, "method": {"name": "r²SCAN supercell, relaxed in a fixed cell", "program": "dft", "known_error": "In 25 pure metals the vacancy's energy was 0.3 eV from the measured one on average and up to 1.1 eV off; no alloy or metallic compound was checked, and of magnetic compounds only two oxides, whose O vacancies were 0.3 and 0.9 eV too high."}, "notes": ["It is in a supercell of 52 atoms that repeats every 10.8 Å.", "In the compound the chemical potential of Ca is at most its element's, and wherever it is lower, the vacancy costs less by as much."], "values": {"formation_energy_with_its_atom_put_in_its_element_eV": 2.81, "the_same_with_no_atom_moved_eV": 2.83, "element_as": "fcc Ca (space group Fm-3m)", "change_of_net_moment_muB": 0.0}, "structure": {"cell": {"a": 5.402, "b": 13.406, "c": 7.116, "beta": 110.1}, "sites": [["Ca", "2a", 0, 0, 0], ["Ag", "2c", 0, 0, 0.5], ["Ag", "4e", 0.25, 0.25, 0], ["Ag", "8j", 0.0968, 0.3932, 0.2212], ["Ag", "8j", 0.1655, 0.1757, 0.3533], ["Zn", "2d", 0, 0.5, 0.5]], "relaxed_in": "r²SCAN", "starting_structure": "a calculated one from the Alexandria database"}, "ground_state": {"method": "r²SCAN", "program": "dft", "energy_above_hull_meV_per_atom": 19, "magnetic_order": "none"}, "notes_on_the_results": {"notes": ["Relaxing moves the nearest atoms: 18 Ag by under 0.01 Å on average; 2 Zn by 0.02 Å outwards.", "A learned potential (PET-OMat) gave DFT its first guess. It also pushed the atoms around this vacancy to look for other minima, and the lowest that it reached in that way led DFT to a higher form. Also relaxed: the same site from a pushed guess, 0.15 eV higher (its largest move is Ag's 2.57 Å and its shortest new contact is Ag–Ag at 3.15 Å)."]}, "run_times": {"this_property": ["The learned potential PET-OMat, relaxations of a supercell with a vacancy (51 atoms, 1 defect position): 22 s on 16 vCPUs (Intel Xeon).", "r²SCAN relaxation in a fixed cell, 3 runs (18 k-points): from 28 s to 44 s (both of those: 51 atoms, 4 steps) on 16 vCPUs, summing to 1.7 min.", "r²SCAN single point, 8 runs: from 14 s (51 atoms, 18 k-points) to 4.3 min (51 atoms, 180 k-points) on 16 vCPUs, summing to 12 min.", "r²SCAN single point (13 atoms, 72 k-points): 18 s on 4 vCPUs (AMD EPYC).", "Together these used 3.8 vCPU-hours.", "Its runs, timed or not, include those on the perfect crystal, but not any shared ones behind its element's energy."]}}